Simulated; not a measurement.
{"formula": "Cs2KBr3", "space_group": "P-3m1", "property": "effective masses", "method": {"name": "r²SCAN+rVV10 without spin–orbit coupling or phonons, as the bare bands' conductivity masses, averaged over each edge's carriers at 300 K", "program": "The DFT code and BoltzTraP2 26.3.1", "known_error": "We have no test on bands as narrow as its holes', whose masses depend strongly on the functional, and whose real carriers often hop as small polarons, while in our tests the electrons' masses of 12 semiconductors were 8% off HSE06's."}, "notes": ["A carrier's mass is the harmonic mean over directions.", "The distance to the next band is the least at one k-point, among the states within 0.1 eV of the edge.", "The remaining notes are on the crystal's structure and ground state.", "The gap of a halide in r²SCAN+rVV10 is typically 25 to 35% too narrow, by our tests."], "structure": {"cell": {"a": 4.906, "c": 12.289}, "sites": [["Cs", "2d", "1/3", "2/3", 0.3213], ["K", "1a", 0, 0, 0], ["Br", "1b", 0, 0, 0.5], ["Br", "2d", "1/3", "2/3", 0.8578]], "relaxed_in": "r²SCAN+rVV10", "starting_structure": "a calculated one from the Open Quantum Materials Database"}, "values": {"electron_mass_mₑ": 0.39, "electron_density_of_states_mass_mₑ": 0.38, "effective_density_of_conduction_states_at_300_K_per_cm3": 5.9e+18, "conduction_bottom_at": "Γ", "distance_to_the_next_conduction_band_eV": 1.22, "hole_mass_mₑ": 5.2, "hole_masses_by_direction_mₑ": {"in the ab plane": 5.2, "along c": 5.2}, "hole_density_of_states_mass_mₑ": 7.2, "effective_density_of_valence_states_at_300_K_per_cm3": 4.8e+20, "valence_top_at": "Γ", "distance_to_the_next_valence_band_eV": 0.0}, "ground_state": {"method": "r²SCAN+rVV10", "program": "dft", "energy_above_hull_meV_per_atom": 37, "magnetic_order": "none"}, "run_times": {"this_property": ["r²SCAN+rVV10 single point with band energies, 2 runs (6 atoms, 50 k-points): 6 s (bands at 31 k-points) and 9 s (bands at 16 k-points) on 4 vCPUs (Intel Xeon).", "r²SCAN+rVV10 single point with band energies, 4 runs (6 atoms, 50 k-points): from 5 s to 19 s (both of those: bands at 320 k-points) on 16 vCPUs, summing to 45 s.", "BoltzTraP2, band interpolation and Boltzmann transport (6 atoms, 9 bands, 393 irreducible k-points): 16 s on 4 vCPUs (AMD EPYC).", "Together these used 14 vCPU-minutes."]}}